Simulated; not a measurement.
{"material": "NiAs on Ge(111)", "family": "metallic compounds on silicon and germanium", "design": {"semiconductor": "Ge", "face": "(111)", "contact": "NiAs"}, "name": "NiAs on Ge(111)", "semiconductor": "Ge", "semiconductor_face": "(111)", "contact": "NiAs", "contact_structure": "NiAs type", "contact_space_group": "P6_3/mmc", "spin": "none, so any magnetic order is left out", "terminating_element": null, "segregated_element": null, "method": "Periodic cells of alternating semiconductor and contact, each with two interfaces and its own orientation of the contact, which takes the strain. The learned potential PET-MAD chose each cell's endings and arrangement. Our DFT code then relaxed all but the semiconductor's middle in r²SCAN (PAW, 480 eV). A barrier joins r²SCAN's Fermi level to the bulk's HSE06 band edges through the electrostatic potential in that middle, with spin–orbit coupling in the valence edge. It and the interface energy are means of the cell's two interfaces. The interface energy is against the bulk semiconductor and the strained contact, whose strain energy is the learned potential's, at the chemical potentials given, which are in the middle of any range that is left free, and against the pure element for any added atoms. That with no reservoir has each cell at the potentials that favour it least, of those that the two crystals allow. A relaxation has settled once its forces are under 0.12 eV/Å and the next step promises under 0.03 eV, or once they are under 0.35 eV/Å and two steps have gained under 0.03 eV.", "check_against_measurements": {"summary": "This method failed its comparison with measurements on such contacts. Against published barriers of 12 compound contacts on Si and Ge, half of them sputtered nitrides and most with one reading, it was 0.30 eV off (root mean square). The difference between two contacts was 0.36 eV off, which is worse than the 0.26 eV of predicting none, and had the right sign in only 7 of 18 pairs that differ by 0.2 eV or more. Three of the nitrides, including the worst miss, had an amorphous layer at the interface, which the calculation lacks, but it fails without them too. SiGe and interface energies are unchecked. So these values are this method's, and aren't known to be a real contact's.", "properties": {}}, "known_limit": "In the comparison with measurements, six of the seven contacts on Ge whose electron barriers were calculated under 0.35 eV measure 0.49 to 0.60 eV. So a low calculated electron barrier on Ge, or a high one for holes, is probably not a real contact's.", "notes": ["arsenic's chemical potential is against its layers as r²SCAN relaxed them, which lie much further apart than in grey arsenic", "every interface is clean and at 0 K; the search lets the outer 3 to 4 Å of each crystal mix, which for a reactive metal can take up most or all of the contact, as that may be only 11 Å thick", "the search is short and can miss the lowest arrangement, and the barriers have no image lowering or band bending", "the k-mesh is shifted to leave out the zone's centre, so states at a band's very edge aren't sampled; a negative barrier means that the Fermi level lies in the band, and its size is rough", "VASP supplied the band edges' small steps from the k-mesh to the true extrema, and the spin–orbit shift"], "caution": "Some of these results are doubtful; see the notes after them.", "electron_barrier_eV": 0.59, "hole_barrier_eV": 0.06, "hse06_band_gap_eV": 0.65, "interface_energy_J_per_m2": 0.66, "interface_energy_with_no_reservoir_J_per_m2": 0.76, "values_are": "means over the cells", "cells_without_a_result": 0, "barrier_standard_error_eV": 0.07, "barrier_standard_error_is": "from the 0.14 eV by which such a contact's cells usually scatter", "chemical_potentials_against_the_elements_eV": {"Ge": 0.0, "Ni": -0.29, "As": -0.29}, "cells": [{"contact_face": "(10-10)", "contact_strains_percent": [0.0, -3.5], "area_angstrom2": 69.7, "formula": "As32Ge70Ni40", "electron_barrier_eV": 0.53, "hole_barrier_eV": 0.13, "interface_energy_J_per_m2": 0.61, "k_mesh": [4, 4, 1], "largest_force_eV_per_angstrom": 0.075, "relaxation_settled": true, "thickest_mixed_layer_angstrom": 0.0, "contact_atoms": 72, "contact_atoms_over_3.6_angstrom_from_the_semiconductors": 40, "structure_from_the_learned_potential": {"lattice_angstrom": [[0.0, 6.951, 0.0], [-10.033, -3.476, 0.0], [0.529, 3.516, 37.055]], "species": ["Ni", "Ni", "Ni", "Ni", "Ni", "Ni", "Ni", "Ni", "As", "As", "As", "As", "As", "As", "As", "As", "Ni", "Ni", "Ni", "Ni", "Ni", "Ni", "Ni", "Ni", "Ge", "Ge", "Ge", "Ge", "Ge", "Ge", "Ge", "Ge", "Ge", "Ge", "Ge", "Ge", "Ge", "Ge", "Ge", "Ge", "Ge", "Ge", "Ge", "Ge", "Ge", "Ge", "Ge", "Ge", "Ge", "Ge", "Ge", "Ge", "Ge", "Ge", "Ge", "Ge", "Ge", "Ge", "Ge", "Ge", "Ge", "Ge", "Ge", "Ge", "Ge", "Ge", "Ge", "Ge", "Ge", "Ge", "Ge", "Ge", "Ge", "Ge", "Ge", "Ge", "Ge", "Ge", "Ge", "Ge", "Ge", "Ge", "Ge", "Ge", "Ge", "Ge", "Ge", "Ge", "Ge", "Ge", "Ge", "Ge", "Ge", "Ge", "Ni", "Ni", "Ni", "Ni", "Ni", "Ni", "Ni", "Ni", "As", "As", "As", "As", "As", "As", "As", "As", "Ni", "Ni", "Ni", "Ni", "Ni", "Ni", "Ni", "Ni", "As", "As", "As", "As", "As", "As", "As", "As", "Ni", "Ni", "Ni", "Ni", "Ni", "Ni", "Ni", "Ni", "As", "As", "As", "As", "As", "As", "As", "As"], "cartesian_positions_angstrom": [[-3.259, 3.456, -15.494], [-0.753, 3.459, -15.482], [-3.259, -0.017, -15.437], [-0.769, -0.019, -15.395], [-8.304, -0.019, -15.301], [-5.744, 3.458, -15.294], [-8.282, 3.461, -15.244], [-5.771, -0.014, -15.211], [-4.398, 5.211, -14.284], [-4.394, 1.705, -14.282], [-9.634, 1.735, -14.275], [-9.643, -1.771, -14.274], [-1.998, 3.455, -13.463], [-7.264, -0.017, -13.163], [-6.776, 3.459, -13.163], [-1.988, -0.016, -12.914], [-5.722, 1.47, -12.322], [-8.312, -2.004, -12.314], [-5.724, -1.504, -12.315], [-8.31, 1.972, -12.305], [-0.719, 4.946, -12.122], [-3.279, 4.956, -12.136], [-3.282, 1.968, -12.119], [-0.718, 1.976, -12.105], [-4.251, -0.02, -11.136], [-9.059, -0.017, -11.123], [-4.971, 3.458, -11.132], [-9.786, 3.455, -11.132], [-2.009, 3.471, -10.708], [-5.94, 3.473, -8.761], [-8.096, -0.003, -8.755], [-10.013, 3.469, -8.664], [-4.024, -0.007, -8.666], [-2.004, 3.485, -8.333], [-7.993, -2.314, -7.864], [-6.045, 1.164, -7.865], [-2.003, 1.111, -7.78], [-9.99, 1.186, -7.745], [-4.052, 4.662, -7.746], [-8.027, -2.317, -5.325], [-4.013, 4.634, -5.325], [-6.02, 1.158, -5.325], [0.0, 4.634, -5.325], [-2.007, 1.158, -5.325], [-6.02, -1.158, -4.506], [-2.007, 5.793, -4.506], [-4.013, 2.317, -4.506], [-8.027, 2.317, -4.506], [0.0, 2.317, -4.506], [-6.02, -1.158, -2.048], [-2.007, 5.793, -2.048], [-4.013, 2.317, -2.048], [-8.027, 2.317, -2.048], [0.0, 2.317, -2.048], [-4.013, 0.0, -1.229], [0.0, 6.951, -1.229], [-2.007, 3.476, -1.229], [-6.02, 3.476, -1.229], [-8.027, 0.0, -1.229], [-4.013, 0.0, 1.229], [0.0, 6.951, 1.229], [-2.007, 3.476, 1.229], [-6.02, 3.476, 1.229], [-8.027, 0.0, 1.229], [-2.007, 1.158, 2.048], [-8.027, -2.317, 2.048], [0.0, 4.634, 2.048], [-4.013, 4.634, 2.048], [-6.02, 1.158, 2.048], [-2.007, 1.158, 4.506], [-8.027, -2.317, 4.506], [0.0, 4.634, 4.506], [-4.013, 4.634, 4.506], [-6.02, 1.158, 4.506], [0.0, 2.317, 5.325], [-6.02, -1.158, 5.325], [-8.027, 2.317, 5.325], [-2.007, 5.793, 5.325], [-4.013, 2.317, 5.325], [-1.972, 5.769, 7.746], [-6.066, -1.183, 7.745], [-4.019, 2.368, 7.78], [-8.061, 2.315, 7.863], [-10.011, -1.16, 7.864], [-4.02, -0.006, 8.334], [-1.998, 3.485, 8.664], [-6.042, 3.485, 8.663], [-7.96, 0.005, 8.755], [-0.081, 0.005, 8.757], [-4.014, 0.01, 10.709], [-1.767, 3.501, 11.135], [-6.99, 0.023, 11.123], [-1.046, 0.024, 11.128], [-6.269, 3.502, 11.133], [-5.299, 1.506, 12.108], [-2.738, 1.509, 12.115], [-5.301, -1.465, 12.122], [-2.738, 5.482, 12.127], [-0.295, 4.983, 12.315], [-7.741, -1.968, 12.311], [-0.297, 2.012, 12.321], [-7.738, 2.009, 12.318], [-4.022, 3.498, 12.898], [-8.784, 0.022, 13.16], [-9.278, 3.496, 13.162], [-4.018, 0.024, 13.464], [-1.627, 1.775, 14.278], [-6.407, 1.777, 14.276], [-1.622, 5.221, 14.281], [-6.419, -1.732, 14.278], [-7.777, 3.495, 15.242], [-0.254, 3.498, 15.214], [-7.752, 0.026, 15.3], [-0.281, 0.025, 15.29], [-5.26, 3.501, 15.411], [-2.769, 3.498, 15.423], [-2.764, 0.022, 15.493], [-5.272, 0.021, 15.484], [-4.026, 5.208, 16.498], [-9.021, -1.713, 16.381], [-4.028, 1.787, 16.498], [-9.025, 1.758, 16.38], [-1.442, 0.023, 17.448], [-6.564, 0.023, 17.458], [-1.452, 3.497, 17.413], [-6.558, 3.498, 17.422], [-5.278, 1.775, 18.572], [-0.219, 5.223, 18.481], [-5.278, -1.727, 18.569], [-0.22, 1.774, 18.483], [-2.748, 1.77, 18.527], [-7.765, 1.759, 18.53], [-2.748, 5.228, 18.526], [-7.765, -1.714, 18.531], [-4.051, 0.022, 19.606], [-8.978, 0.022, 19.636], [-4.046, 3.5, 19.637], [-8.965, 3.497, 19.597], [-1.466, 1.787, 20.557], [-6.503, 1.764, 20.675], [-1.463, 5.209, 20.555], [-6.504, -1.716, 20.674]]}, "structure_relaxed_in_r2scan": {"lattice_angstrom": [[0.0, 6.951, 0.0], [-10.033, -3.476, 0.0], [0.499, 3.516, 37.061]], "species": ["Ni", "Ni", "Ni", "Ni", "Ni", "Ni", "Ni", "Ni", "As", "As", "As", "As", "As", "As", "As", "As", "Ni", "Ni", "Ni", "Ni", "Ni", "Ni", "Ni", "Ni", "Ge", "Ge", "Ge", "Ge", "Ge", "Ge", "Ge", "Ge", "Ge", "Ge", "Ge", "Ge", "Ge", "Ge", "Ge", "Ge", "Ge", "Ge", "Ge", "Ge", "Ge", "Ge", "Ge", "Ge", "Ge", "Ge", "Ge", "Ge", "Ge", "Ge", "Ge", "Ge", "Ge", "Ge", "Ge", "Ge", "Ge", "Ge", "Ge", "Ge", "Ge", "Ge", "Ge", "Ge", "Ge", "Ge", "Ge", "Ge", "Ge", "Ge", "Ge", "Ge", "Ge", "Ge", "Ge", "Ge", "Ge", "Ge", "Ge", "Ge", "Ge", "Ge", "Ge", "Ge", "Ge", "Ge", "Ge", "Ge", "Ge", "Ge", "Ni", "Ni", "Ni", "Ni", "Ni", "Ni", "Ni", "Ni", "As", "As", "As", "As", "As", "As", "As", "As", "Ni", "Ni", "Ni", "Ni", "Ni", "Ni", "Ni", "Ni", "As", "As", "As", "As", "As", "As", "As", "As", "Ni", "Ni", "Ni", "Ni", "Ni", "Ni", "Ni", "Ni", "As", "As", "As", "As", "As", "As", "As", "As"], "cartesian_positions_angstrom": [[-3.253, 3.468, -15.52], [-0.749, 3.454, -15.5], [-3.24, -0.017, -15.424], [-0.761, -0.015, -15.419], [-8.311, -0.01, -15.287], [-5.726, 3.461, -15.299], [-8.273, 3.455, -15.282], [-5.766, -0.005, -15.244], [-4.406, 5.222, -14.274], [-4.395, 1.707, -14.271], [-9.632, 1.746, -14.271], [-9.632, -1.779, -14.267], [-2.009, 3.456, -13.48], [-7.275, -0.015, -13.159], [-6.762, 3.466, -13.165], [-2.013, -0.016, -12.781], [-5.733, 1.451, -12.306], [-8.309, -2.026, -12.298], [-5.728, -1.472, -12.294], [-8.311, 2.006, -12.298], [-0.699, 4.898, -12.117], [-3.315, 4.89, -12.112], [-3.31, 2.031, -12.095], [-0.692, 2.04, -12.092], [-4.226, -0.014, -11.12], [-9.032, -0.003, -11.102], [-5.01, 3.466, -11.103], [-9.819, 3.467, -11.122], [-2.009, 3.479, -10.679], [-5.956, 3.479, -8.741], [-8.091, 0.005, -8.738], [-10.026, 3.481, -8.651], [-4.021, 0.006, -8.649], [-2.005, 3.501, -8.31], [-8.0, -2.311, -7.865], [-6.042, 1.166, -7.862], [-2.005, 1.123, -7.774], [-9.99, 1.19, -7.745], [-4.055, 4.664, -7.747], [-8.027, -2.317, -5.325], [-4.013, 4.634, -5.325], [-6.02, 1.158, -5.325], [0.0, 4.634, -5.325], [-2.007, 1.158, -5.325], [-6.02, -1.158, -4.506], [-2.007, 5.793, -4.506], [-4.013, 2.317, -4.506], [-8.027, 2.317, -4.506], [0.0, 2.317, -4.506], [-6.02, -1.158, -2.048], [-2.007, 5.793, -2.048], [-4.013, 2.317, -2.048], [-8.027, 2.317, -2.048], [0.0, 2.317, -2.048], [-4.013, 0.0, -1.229], [0.0, 6.951, -1.229], [-2.007, 3.476, -1.229], [-6.02, 3.476, -1.229], [-8.027, 0.0, -1.229], [-4.013, 0.0, 1.229], [0.0, 6.951, 1.229], [-2.007, 3.476, 1.229], [-6.02, 3.476, 1.229], [-8.027, 0.0, 1.229], [-2.007, 1.158, 2.048], [-8.027, -2.317, 2.048], [0.0, 4.634, 2.048], [-4.013, 4.634, 2.048], [-6.02, 1.158, 2.048], [-2.007, 1.158, 4.506], [-8.027, -2.317, 4.506], [0.0, 4.634, 4.506], [-4.013, 4.634, 4.506], [-6.02, 1.158, 4.506], [0.0, 2.317, 5.325], [-6.02, -1.158, 5.325], [-8.027, 2.317, 5.325], [-2.007, 5.793, 5.325], [-4.013, 2.317, 5.325], [-1.966, 5.765, 7.747], [-6.064, -1.188, 7.745], [-4.015, 2.354, 7.774], [-8.052, 2.314, 7.865], [-10.01, -1.163, 7.862], [-4.015, -0.023, 8.31], [-1.999, 3.471, 8.648], [-6.026, 3.474, 8.651], [-7.961, -0.002, 8.738], [-0.063, -0.0, 8.738], [-4.009, 0.002, 10.678], [-1.79, 3.493, 11.118], [-7.014, 0.008, 11.102], [-1.007, 0.015, 11.101], [-6.228, 3.489, 11.122], [-5.321, 1.442, 12.094], [-2.705, 1.45, 12.093], [-5.315, -1.419, 12.118], [-2.7, 5.541, 12.109], [-0.287, 4.952, 12.291], [-7.736, -2.001, 12.298], [-0.282, 2.03, 12.303], [-7.738, 2.031, 12.298], [-3.999, 3.496, 12.788], [-8.773, 0.019, 13.156], [-9.286, 3.49, 13.162], [-4.004, 0.023, 13.479], [-1.617, 1.772, 14.268], [-6.413, 1.784, 14.266], [-1.605, 5.21, 14.271], [-6.414, -1.742, 14.271], [-7.773, 3.5, 15.278], [-0.248, 3.484, 15.245], [-7.735, 0.016, 15.285], [-0.285, 0.019, 15.298], [-5.253, 3.496, 15.421], [-2.775, 3.498, 15.415], [-2.758, 0.011, 15.519], [-5.263, 0.026, 15.498], [-4.026, 5.203, 16.492], [-9.027, -1.71, 16.38], [-4.014, 1.789, 16.497], [-9.025, 1.748, 16.378], [-1.418, 0.024, 17.467], [-6.578, 0.023, 17.456], [-1.468, 3.495, 17.405], [-6.574, 3.496, 17.409], [-5.292, 1.79, 18.54], [-0.218, 5.205, 18.519], [-5.296, -1.745, 18.542], [-0.214, 1.791, 18.518], [-2.754, 1.768, 18.538], [-7.772, 1.76, 18.53], [-2.756, 5.229, 18.52], [-7.772, -1.715, 18.53], [-4.091, 0.021, 19.592], [-8.97, 0.024, 19.651], [-4.046, 3.501, 19.652], [-8.966, 3.497, 19.604], [-1.485, 1.793, 20.567], [-6.519, 1.772, 20.681], [-1.497, 5.207, 20.562], [-6.518, -1.721, 20.679]]}}, {"contact_face": "(10-11)", "contact_strains_percent": [0.9, -2.5], "area_angstrom2": 83.7, "formula": "As40Ge95Ni39", "electron_barrier_eV": 0.66, "hole_barrier_eV": -0.01, "interface_energy_J_per_m2": 0.64, "k_mesh": [4, 4, 1], "largest_force_eV_per_angstrom": 0.085, "relaxation_settled": true, "thickest_mixed_layer_angstrom": 0.0, "contact_atoms": 79, "contact_atoms_over_3.6_angstrom_from_the_semiconductors": 53, "structure_from_the_learned_potential": {"lattice_angstrom": [[-8.027, 0.0, 0.0], [2.007, -10.427, 0.0], [2.176, -2.015, 39.453]], "species": ["Ni", "Ni", "Ni", "Ni", "As", "As", "Ni", "As", "As", "Ni", "Ni", "Ni", "As", "As", "As", "As", "Ni", "Ni", "Ge", "Ge", "Ge", "Ge", "Ge", "Ge", "Ge", "Ge", "Ge", "Ge", "Ge", "Ge", "Ge", "Ge", "Ge", "Ge", "Ge", "Ge", "Ge", "Ge", "Ge", "Ge", "Ge", "Ge", "Ge", "Ge", "Ge", "Ge", "Ge", "Ge", "Ge", "Ge", "Ge", "Ge", "Ge", "Ge", "Ge", "Ge", "Ge", "Ge", "Ge", "Ge", "Ge", "Ge", "Ge", "Ge", "Ge", "Ge", "Ge", "Ge", "Ge", "Ge", "Ge", "Ge", "Ge", "Ge", "Ge", "Ge", "Ge", "Ge", "Ge", "Ge", "Ge", "Ge", "Ge", "Ge", "Ge", "Ge", "Ge", "Ge", "Ge", "Ge", "Ge", "Ge", "Ge", "Ge", "Ge", "Ge", "Ge", "Ge", "Ge", "Ge", "Ge", "Ge", "Ge", "Ge", "Ge", "Ge", "Ge", "Ge", "Ge", "Ge", "Ge", "Ge", "Ge", "Ni", "As", "As", "As", "As", "Ni", "Ni", "Ni", "Ni", "As", "As", "As", "As", "Ni", "Ni", "Ni", "Ni", "As", "As", "As", "As", "Ni", "Ni", "Ni", "Ni", "As", "As", "As", "As", "Ni", "Ni", "Ni", "Ni", "As", "As", "As", "As", "Ni", "Ni", "Ni", "Ni", "As", "As", "As", "As", "Ni", "Ni", "Ni", "Ni", "As", "As", "As", "As", "Ni", "Ni", "Ni", "Ni", "As", "As", "As", "As"], "cartesian_positions_angstrom": [[-0.442, -0.969, -15.563], [-5.868, -3.613, -15.514], [-3.449, -6.2, -15.495], [-0.95, -8.728, -15.517], [0.673, -7.296, -14.573], [-1.86, -4.736, -14.502], [-2.556, -10.352, -14.481], [-4.872, -10.085, -14.347], [-4.399, -2.203, -14.266], [0.532, -4.927, -14.24], [-2.027, -2.436, -14.194], [-5.114, -7.715, -14.166], [-2.145, -0.101, -14.114], [-2.711, -7.994, -14.033], [-7.529, -2.545, -13.994], [-5.061, -5.302, -13.984], [-1.051, -6.535, -13.227], [-6.01, -1.244, -12.542], [-5.798, -8.18, -11.93], [0.118, -4.696, -11.886], [-1.957, -1.05, -11.831], [-4.133, -4.662, -11.748], [-2.033, -8.09, -11.6], [-4.251, -0.153, -11.259], [-1.985, -3.5, -11.233], [-7.718, -0.15, -11.224], [-6.019, -3.2, -11.128], [0.188, -7.046, -11.065], [-4.022, -6.924, -10.812], [-4.04, -0.026, -8.716], [-7.973, -0.024, -8.704], [-2.012, -3.463, -8.691], [-6.024, -3.418, -8.638], [0.012, -6.985, -8.592], [-4.018, -6.953, -8.421], [0.011, -9.329, -7.834], [-4.006, -2.306, -7.79], [-0.014, -2.309, -7.79], [-1.982, -5.765, -7.779], [-6.041, -5.75, -7.775], [-4.0, -9.308, -7.76], [0.0, -2.317, -5.325], [0.0, -9.268, -5.325], [-4.013, -2.317, -5.325], [-4.013, -9.268, -5.325], [-6.02, -5.793, -5.325], [-2.007, -5.793, -5.325], [-6.02, -1.158, -4.506], [-6.02, -8.11, -4.506], [-2.007, -1.158, -4.506], [-2.007, -8.11, -4.506], [-4.013, -4.634, -4.506], [0.0, -4.634, -4.506], [-6.02, -1.158, -2.048], [-6.02, -8.11, -2.048], [-2.007, -1.158, -2.048], [-2.007, -8.11, -2.048], [-4.013, -4.634, -2.048], [0.0, -4.634, -2.048], [-4.013, 0.0, -1.229], [-4.013, -6.951, -1.229], [0.0, 0.0, -1.229], [0.0, -6.951, -1.229], [-2.007, -3.476, -1.229], [-6.02, -3.476, -1.229], [-4.013, 0.0, 1.229], [-4.013, -6.951, 1.229], [0.0, 0.0, 1.229], [0.0, -6.951, 1.229], [-2.007, -3.476, 1.229], [-6.02, -3.476, 1.229], [0.0, -9.268, 2.048], [-2.007, -5.793, 2.048], [-4.013, -9.268, 2.048], [-6.02, -5.793, 2.048], [0.0, -2.317, 2.048], [-4.013, -2.317, 2.048], [0.0, -9.268, 4.506], [-2.007, -5.793, 4.506], [-4.013, -9.268, 4.506], [-6.02, -5.793, 4.506], [0.0, -2.317, 4.506], [-4.013, -2.317, 4.506], [-6.02, -8.11, 5.325], [0.0, -4.634, 5.325], [-2.007, -8.11, 5.325], [-4.013, -4.634, 5.325], [-6.02, -1.158, 5.325], [-2.007, -1.158, 5.325], [-6.012, -8.095, 7.766], [-0.003, -4.631, 7.774], [-4.015, -4.648, 7.784], [-2.029, -1.149, 7.794], [-5.991, -1.162, 7.802], [-2.039, -8.14, 7.804], [-0.018, -6.964, 8.548], [-8.021, 0.008, 8.557], [-2.014, -3.48, 8.618], [-6.015, -3.495, 8.632], [-4.026, -6.946, 8.689], [-4.008, -0.004, 8.759], [0.017, -6.976, 10.984], [-7.999, 0.018, 10.991], [-1.984, -3.517, 11.084], [-6.054, -3.534, 11.099], [-4.109, -6.914, 11.195], [-2.005, -10.417, 11.314], [0.006, -2.284, 11.843], [-1.98, -5.868, 11.86], [-4.019, -2.436, 11.962], [0.116, -9.228, 11.95], [-4.1, -9.227, 12.061], [-6.16, -5.798, 12.114], [0.222, -1.977, 14.067], [-6.171, -0.556, 14.22], [1.103, -8.55, 14.21], [-1.344, -5.798, 14.269], [-3.839, -3.19, 14.352], [1.149, -6.158, 14.384], [-4.461, -8.712, 14.436], [-3.955, -0.856, 14.727], [-1.479, -3.512, 14.844], [-1.726, -1.179, 14.828], [-4.622, -6.466, 14.843], [-2.134, -8.987, 14.818], [-7.168, -3.946, 14.901], [-0.538, -7.568, 15.714], [-6.036, -10.251, 15.766], [-3.083, -5.039, 15.814], [-5.618, -2.401, 15.836], [-4.464, -8.747, 16.89], [-4.064, -0.98, 17.086], [1.033, -6.178, 16.946], [-1.57, -3.618, 17.145], [-2.058, -9.006, 17.223], [-1.606, -1.194, 17.236], [-4.592, -6.38, 17.262], [-7.119, -3.802, 17.293], [-2.164, -6.625, 17.41], [0.359, -9.212, 17.345], [-4.689, -4.006, 17.437], [-7.203, -1.397, 17.407], [-6.143, -7.82, 18.527], [-5.664, 0.042, 18.57], [-0.62, -5.228, 18.604], [-3.151, -2.584, 18.628], [-2.057, -8.96, 19.649], [-1.545, -1.143, 19.653], [-4.585, -6.396, 19.682], [-7.08, -3.788, 19.701], [0.363, -9.205, 19.878], [-7.166, -1.397, 19.892], [-2.174, -6.602, 19.907], [-4.682, -4.016, 19.915], [0.268, -6.84, 20.1], [-5.259, -9.425, 20.075], [-2.28, -4.246, 20.165], [-4.788, -1.629, 20.137], [-3.672, -8.01, 21.242], [-3.222, -0.162, 21.18], [-6.191, -5.411, 21.244], [-0.678, -2.813, 21.206], [0.342, -9.185, 22.342], [-7.122, -1.368, 22.332], [-2.118, -6.564, 22.361], [-4.656, -4.008, 22.418], [-5.261, -9.43, 22.478], [-4.653, -1.628, 22.589], [0.275, -6.822, 22.526], [-2.241, -4.137, 22.628], [-5.336, -7.052, 22.804], [-2.832, -9.666, 22.795], [0.172, -4.44, 22.815], [-2.25, -1.76, 22.674]]}, "structure_relaxed_in_r2scan": {"lattice_angstrom": [[-8.027, 0.0, 0.0], [2.007, -10.427, 0.0], [2.106, -2.058, 39.434]], "species": ["Ni", "Ni", "Ni", "Ni", "As", "As", "Ni", "As", "As", "Ni", "Ni", "Ni", "As", "As", "As", "As", "Ni", "Ni", "Ge", "Ge", "Ge", "Ge", "Ge", "Ge", "Ge", "Ge", "Ge", "Ge", "Ge", "Ge", "Ge", "Ge", "Ge", "Ge", "Ge", "Ge", "Ge", "Ge", "Ge", "Ge", "Ge", "Ge", "Ge", "Ge", "Ge", "Ge", "Ge", "Ge", "Ge", "Ge", "Ge", "Ge", "Ge", "Ge", "Ge", "Ge", "Ge", "Ge", "Ge", "Ge", "Ge", "Ge", "Ge", "Ge", "Ge", "Ge", "Ge", "Ge", "Ge", "Ge", "Ge", "Ge", "Ge", "Ge", "Ge", "Ge", "Ge", "Ge", "Ge", "Ge", "Ge", "Ge", "Ge", "Ge", "Ge", "Ge", "Ge", "Ge", "Ge", "Ge", "Ge", "Ge", "Ge", "Ge", "Ge", "Ge", "Ge", "Ge", "Ge", "Ge", "Ge", "Ge", "Ge", "Ge", "Ge", "Ge", "Ge", "Ge", "Ge", "Ge", "Ge", "Ge", "Ge", "Ni", "As", "As", "As", "As", "Ni", "Ni", "Ni", "Ni", "As", "As", "As", "As", "Ni", "Ni", "Ni", "Ni", "As", "As", "As", "As", "Ni", "Ni", "Ni", "Ni", "As", "As", "As", "As", "Ni", "Ni", "Ni", "Ni", "As", "As", "As", "As", "Ni", "Ni", "Ni", "Ni", "As", "As", "As", "As", "Ni", "Ni", "Ni", "Ni", "As", "As", "As", "As", "Ni", "Ni", "Ni", "Ni", "As", "As", "As", "As"], "cartesian_positions_angstrom": [[-0.454, -0.956, -15.59], [-5.844, -3.622, -15.5], [-3.438, -6.193, -15.472], [-0.93, -8.694, -15.487], [0.697, -7.282, -14.55], [-1.856, -4.735, -14.462], [-2.568, -10.396, -14.599], [-4.88, -10.1, -14.306], [-4.389, -2.227, -14.221], [0.537, -4.928, -14.239], [-2.009, -2.408, -14.174], [-5.107, -7.737, -14.17], [-2.148, -0.067, -14.119], [-2.718, -8.031, -14.022], [-7.546, -2.545, -14.009], [-5.06, -5.304, -13.96], [-1.033, -6.572, -13.206], [-6.024, -1.236, -12.542], [-5.814, -8.185, -11.91], [0.109, -4.686, -11.873], [-1.972, -1.085, -11.818], [-4.149, -4.647, -11.708], [-2.062, -8.117, -11.587], [-4.262, -0.182, -11.212], [-1.997, -3.527, -11.208], [-7.75, -0.154, -11.206], [-6.041, -3.198, -11.105], [0.172, -7.046, -11.057], [-4.038, -6.925, -10.808], [-4.045, -0.033, -8.704], [-7.976, -0.03, -8.7], [-2.01, -3.475, -8.68], [-6.032, -3.424, -8.628], [0.001, -6.983, -8.59], [-4.031, -6.958, -8.416], [0.005, -9.328, -7.85], [-4.006, -2.321, -7.791], [-0.017, -2.315, -7.792], [-1.991, -5.773, -7.781], [-6.05, -5.756, -7.779], [-4.006, -9.314, -7.765], [0.0, -2.317, -5.325], [0.0, -9.268, -5.325], [-4.013, -2.317, -5.325], [-4.013, -9.268, -5.325], [-6.02, -5.793, -5.325], [-2.007, -5.793, -5.325], [-6.02, -1.158, -4.506], [-6.02, -8.11, -4.506], [-2.007, -1.158, -4.506], [-2.007, -8.11, -4.506], [-4.013, -4.634, -4.506], [0.0, -4.634, -4.506], [-6.02, -1.158, -2.048], [-6.02, -8.11, -2.048], [-2.007, -1.158, -2.048], [-2.007, -8.11, -2.048], [-4.013, -4.634, -2.048], [0.0, -4.634, -2.048], [-4.013, 0.0, -1.229], [-4.013, -6.951, -1.229], [0.0, 0.0, -1.229], [0.0, -6.951, -1.229], [-2.007, -3.476, -1.229], [-6.02, -3.476, -1.229], [-4.013, 0.0, 1.229], [-4.013, -6.951, 1.229], [0.0, 0.0, 1.229], [0.0, -6.951, 1.229], [-2.007, -3.476, 1.229], [-6.02, -3.476, 1.229], [0.0, -9.268, 2.048], [-2.007, -5.793, 2.048], [-4.013, -9.268, 2.048], [-6.02, -5.793, 2.048], [0.0, -2.317, 2.048], [-4.013, -2.317, 2.048], [0.0, -9.268, 4.506], [-2.007, -5.793, 4.506], [-4.013, -9.268, 4.506], [-6.02, -5.793, 4.506], [0.0, -2.317, 4.506], [-4.013, -2.317, 4.506], [-6.02, -8.11, 5.325], [0.0, -4.634, 5.325], [-2.007, -8.11, 5.325], [-4.013, -4.634, 5.325], [-6.02, -1.158, 5.325], [-2.007, -1.158, 5.325], [-6.007, -8.101, 7.771], [-0.005, -4.639, 7.777], [-4.008, -4.651, 7.784], [-2.026, -1.153, 7.803], [-5.992, -1.174, 7.81], [-2.043, -8.136, 7.813], [-0.017, -6.971, 8.532], [-8.018, 0.004, 8.543], [-2.009, -3.482, 8.596], [-6.014, -3.511, 8.606], [-4.03, -6.942, 8.679], [-4.009, -0.004, 8.741], [0.001, -7.007, 10.963], [-7.983, 0.001, 10.975], [-1.97, -3.524, 11.059], [-6.038, -3.565, 11.075], [-4.11, -6.927, 11.192], [-1.997, -10.438, 11.298], [0.03, -2.303, 11.782], [-1.974, -5.867, 11.854], [-4.009, -2.453, 11.909], [0.122, -9.259, 11.939], [-4.082, -9.247, 12.034], [-6.183, -5.831, 12.075], [0.24, -1.941, 14.016], [-6.114, -0.556, 14.193], [1.106, -8.541, 14.206], [-1.329, -5.758, 14.254], [-3.798, -3.108, 14.34], [1.14, -6.124, 14.385], [-4.481, -8.714, 14.425], [-3.941, -0.782, 14.932], [-1.454, -3.454, 14.877], [-1.717, -1.105, 14.688], [-4.624, -6.453, 14.788], [-2.124, -8.913, 14.72], [-7.146, -3.91, 14.864], [-0.543, -7.511, 15.73], [-6.019, -10.256, 15.764], [-3.086, -5.026, 15.725], [-5.565, -2.449, 15.858], [-4.463, -8.751, 16.877], [-4.116, -1.022, 17.197], [1.072, -6.146, 16.906], [-1.573, -3.616, 17.154], [-2.056, -9.051, 17.141], [-1.678, -1.17, 17.155], [-4.548, -6.391, 17.223], [-7.116, -3.79, 17.295], [-2.165, -6.623, 17.384], [0.352, -9.206, 17.3], [-4.678, -4.032, 17.445], [-7.228, -1.409, 17.401], [-6.168, -7.811, 18.485], [-5.687, 0.072, 18.58], [-0.632, -5.23, 18.586], [-3.119, -2.601, 18.671], [-2.036, -8.938, 19.592], [-1.532, -1.129, 19.598], [-4.614, -6.411, 19.677], [-7.103, -3.814, 19.709], [0.373, -9.221, 19.888], [-7.183, -1.407, 19.866], [-2.193, -6.611, 19.894], [-4.736, -4.023, 19.899], [0.254, -6.858, 20.081], [-5.277, -9.406, 20.054], [-2.334, -4.286, 20.206], [-4.83, -1.652, 20.178], [-3.7, -8.031, 21.226], [-3.279, -0.164, 21.138], [-6.216, -5.431, 21.262], [-0.718, -2.845, 21.149], [0.284, -9.205, 22.358], [-7.139, -1.381, 22.308], [-2.154, -6.589, 22.37], [-4.672, -4.017, 22.433], [-5.314, -9.445, 22.479], [-4.622, -1.644, 22.68], [0.24, -6.851, 22.522], [-2.279, -4.106, 22.695], [-5.369, -7.08, 22.79], [-2.878, -9.683, 22.771], [0.105, -4.479, 22.816], [-2.244, -1.747, 22.588]]}}, {"contact_face": "(10-11)", "contact_strains_percent": [0.9, -2.5], "area_angstrom2": 83.7, "formula": "As40Ge96Ni36", "electron_barrier_eV": 0.66, "hole_barrier_eV": -0.01, "interface_energy_J_per_m2": 0.71, "k_mesh": [4, 4, 1], "largest_force_eV_per_angstrom": 0.059, "relaxation_settled": true, "thickest_mixed_layer_angstrom": 0.0, "contact_atoms": 76, "contact_atoms_over_3.6_angstrom_from_the_semiconductors": 52, "structure_from_the_learned_potential": {"lattice_angstrom": [[-8.027, 0.0, 0.0], [2.007, -10.427, 0.0], [-0.1, -3.595, 39.531]], "species": ["As", "As", "As", "As", "Ni", "Ni", "Ni", "Ni", "As", "As", "As", "As", "Ni", "Ni", "Ni", "Ni", "As", "Ni", "As", "As", "As", "Ni", "Ni", "As", "Ni", "As", "As", "As", "Ge", "Ge", "Ge", "Ge", "Ge", "Ge", "Ge", "Ge", "Ge", "Ge", "Ge", "Ge", "Ge", "Ge", "Ge", "Ge", "Ge", "Ge", "Ge", "Ge", "Ge", "Ge", "Ge", "Ge", "Ge", "Ge", "Ge", "Ge", "Ge", "Ge", "Ge", "Ge", "Ge", "Ge", "Ge", "Ge", "Ge", "Ge", "Ge", "Ge", "Ge", "Ge", "Ge", "Ge", "Ge", "Ge", "Ge", "Ge", "Ge", "Ge", "Ge", "Ge", "Ge", "Ge", "Ge", "Ge", "Ge", "Ge", "Ge", "Ge", "Ge", "Ge", "Ge", "Ge", "Ge", "Ge", "Ge", "Ge", "Ge", "Ge", "Ge", "Ge", "Ge", "Ge", "Ge", "Ge", "Ge", "Ge", "Ge", "Ge", "Ge", "Ge", "Ge", "Ge", "Ge", "Ge", "Ge", "Ge", "Ge", "Ge", "Ge", "Ge", "Ge", "Ge", "Ge", "Ge", "As", "As", "As", "Ni", "As", "Ni", "Ni", "As", "As", "As", "As", "Ni", "Ni", "Ni", "Ni", "Ni", "As", "As", "As", "As", "Ni", "Ni", "Ni", "Ni", "As", "As", "As", "As", "Ni", "Ni", "Ni", "Ni", "As", "As", "As", "As", "Ni", "Ni", "Ni", "Ni", "As", "As", "As", "As", "Ni", "Ni", "Ni", "Ni"], "cartesian_positions_angstrom": [[-6.466, -2.61, -17.33], [1.037, -10.378, -17.273], [-3.966, -5.141, -17.228], [-1.471, -7.73, -17.239], [-1.453, -10.14, -17.13], [-6.349, -4.943, -17.127], [-0.902, -2.33, -17.13], [-3.87, -7.582, -17.096], [-3.879, -9.992, -17.071], [-3.307, -2.109, -16.836], [-6.275, -7.292, -16.796], [-0.744, -4.694, -16.752], [-7.305, -1.037, -15.778], [0.15, -8.782, -15.737], [-2.424, -6.104, -15.614], [-4.869, -3.528, -15.563], [-1.488, -10.15, -14.743], [-3.778, -9.801, -14.787], [-0.829, -2.449, -14.715], [-6.422, -5.051, -14.695], [-4.008, -7.562, -14.68], [-3.09, -1.988, -14.372], [-6.324, -7.345, -14.367], [-6.129, -9.712, -14.325], [-0.674, -4.755, -14.294], [-5.544, -1.646, -14.233], [-0.788, -7.175, -14.178], [-3.146, -4.36, -14.113], [-2.19, -1.326, -12.171], [-6.074, -7.934, -12.04], [-0.117, -4.632, -11.979], [-1.844, -8.05, -11.959], [-6.046, -1.194, -11.879], [-3.941, -4.645, -11.796], [1.855, -10.406, -11.409], [-3.952, -7.0, -11.157], [-1.996, -10.416, -11.141], [-6.067, -3.536, -11.124], [-2.0, -3.45, -10.926], [0.032, -6.867, -10.927], [-0.026, -0.007, -8.803], [-3.986, -6.977, -8.669], [-2.01, -10.402, -8.659], [-6.025, -3.49, -8.65], [-1.996, -3.459, -8.514], [0.03, -6.947, -8.515], [-4.05, -9.292, -7.824], [0.019, -9.295, -7.795], [0.022, -2.281, -7.794], [-4.032, -2.296, -7.795], [-5.972, -5.792, -7.776], [-2.006, -5.803, -7.767], [0.0, -2.317, -5.325], [0.0, -9.268, -5.325], [-4.013, -2.317, -5.325], [-4.013, -9.268, -5.325], [-6.02, -5.793, -5.325], [-2.007, -5.793, -5.325], [-6.02, -1.158, -4.506], [-6.02, -8.11, -4.506], [-2.007, -1.158, -4.506], [-2.007, -8.11, -4.506], [-4.013, -4.634, -4.506], [0.0, -4.634, -4.506], [-6.02, -1.158, -2.048], [-6.02, -8.11, -2.048], [-2.007, -1.158, -2.048], [-2.007, -8.11, -2.048], [-4.013, -4.634, -2.048], [0.0, -4.634, -2.048], [-4.013, 0.0, -1.229], [-4.013, -6.951, -1.229], [0.0, 0.0, -1.229], [0.0, -6.951, -1.229], [-2.007, -3.476, -1.229], [-6.02, -3.476, -1.229], [-4.013, 0.0, 1.229], [-4.013, -6.951, 1.229], [0.0, 0.0, 1.229], [0.0, -6.951, 1.229], [-2.007, -3.476, 1.229], [-6.02, -3.476, 1.229], [0.0, -9.268, 2.048], [-2.007, -5.793, 2.048], [-4.013, -9.268, 2.048], [-6.02, -5.793, 2.048], [0.0, -2.317, 2.048], [-4.013, -2.317, 2.048], [0.0, -9.268, 4.506], [-2.007, -5.793, 4.506], [-4.013, -9.268, 4.506], [-6.02, -5.793, 4.506], [0.0, -2.317, 4.506], [-4.013, -2.317, 4.506], [-6.02, -8.11, 5.325], [0.0, -4.634, 5.325], [-2.007, -8.11, 5.325], [-4.013, -4.634, 5.325], [-6.02, -1.158, 5.325], [-2.007, -1.158, 5.325], [-6.017, -8.1, 7.766], [-2.053, -8.112, 7.774], [-6.0, -1.176, 7.794], [-2.025, -1.197, 7.79], [-0.018, -4.609, 7.793], [-3.974, -4.61, 7.822], [-0.029, -6.957, 8.509], [-0.01, -0.017, 8.513], [-1.996, -10.413, 8.646], [-6.016, -3.499, 8.656], [-4.037, -6.925, 8.665], [-1.977, -3.468, 8.801], [-0.03, -7.036, 10.92], [-8.029, -0.028, 10.925], [-1.957, -10.362, 11.122], [-6.031, -3.487, 11.136], [-4.07, -6.899, 11.152], [-1.856, -3.493, 11.404], [-4.083, -9.254, 11.789], [-3.988, -2.278, 11.871], [-6.181, -5.854, 11.949], [0.123, -9.272, 11.974], [-1.948, -5.967, 12.034], [0.187, -2.151, 12.172], [-4.878, -9.533, 14.108], [0.795, -6.714, 14.173], [-4.487, -1.818, 14.226], [0.68, -9.133, 14.287], [-1.891, -4.178, 14.321], [-1.698, -6.547, 14.36], [-6.94, -1.479, 14.367], [-4.011, -6.332, 14.675], [-1.596, -8.84, 14.695], [-1.17, -1.012, 14.718], [-6.532, -3.743, 14.741], [-4.243, -4.092, 14.784], [-3.152, -10.362, 15.554], [-5.596, -7.789, 15.608], [-0.147, -5.11, 15.732], [-2.725, -2.423, 15.77], [0.753, -9.198, 16.75], [-1.744, -6.6, 16.793], [-6.716, -1.356, 16.836], [-4.139, -3.897, 17.067], [-1.097, -1.138, 17.127], [-4.15, -6.309, 17.089], [-1.672, -8.951, 17.122], [-6.568, -3.755, 17.125], [-6.548, -6.161, 17.236], [-4.053, -8.751, 17.225], [-1.029, -3.514, 17.272], [-3.559, -0.856, 17.329], [-5.126, -2.277, 18.503], [-2.546, -4.976, 18.472], [-5.589, -10.13, 18.414], [-0.053, -7.564, 18.395], [-1.148, -1.124, 19.551], [-6.688, -3.776, 19.529], [-1.637, -8.952, 19.561], [-4.166, -6.408, 19.513], [-3.531, -0.908, 19.777], [-1.049, -3.532, 19.766], [-4.059, -8.745, 19.763], [-6.594, -6.155, 19.753], [-3.438, -3.285, 19.998], [-0.951, -5.937, 19.978], [-5.961, -0.654, 20.013], [1.545, -8.536, 19.968], [-7.582, -2.085, 21.058], [-5.0, -4.785, 21.025], [-0.041, -9.923, 21.133], [-2.533, -7.357, 21.112]]}, "structure_relaxed_in_r2scan": {"lattice_angstrom": [[-8.027, 0.0, 0.0], [2.007, -10.427, 0.0], [-0.055, -3.578, 39.508]], "species": ["As", "As", "As", "As", "Ni", "Ni", "Ni", "Ni", "As", "As", "As", "As", "Ni", "Ni", "Ni", "Ni", "As", "Ni", "As", "As", "As", "Ni", "Ni", "As", "Ni", "As", "As", "As", "Ge", "Ge", "Ge", "Ge", "Ge", "Ge", "Ge", "Ge", "Ge", "Ge", "Ge", "Ge", "Ge", "Ge", "Ge", "Ge", "Ge", "Ge", "Ge", "Ge", "Ge", "Ge", "Ge", "Ge", "Ge", "Ge", "Ge", "Ge", "Ge", "Ge", "Ge", "Ge", "Ge", "Ge", "Ge", "Ge", "Ge", "Ge", "Ge", "Ge", "Ge", "Ge", "Ge", "Ge", "Ge", "Ge", "Ge", "Ge", "Ge", "Ge", "Ge", "Ge", "Ge", "Ge", "Ge", "Ge", "Ge", "Ge", "Ge", "Ge", "Ge", "Ge", "Ge", "Ge", "Ge", "Ge", "Ge", "Ge", "Ge", "Ge", "Ge", "Ge", "Ge", "Ge", "Ge", "Ge", "Ge", "Ge", "Ge", "Ge", "Ge", "Ge", "Ge", "Ge", "Ge", "Ge", "Ge", "Ge", "Ge", "Ge", "Ge", "Ge", "Ge", "Ge", "Ge", "Ge", "As", "As", "As", "Ni", "As", "Ni", "Ni", "As", "As", "As", "As", "Ni", "Ni", "Ni", "Ni", "Ni", "As", "As", "As", "As", "Ni", "Ni", "Ni", "Ni", "As", "As", "As", "As", "Ni", "Ni", "Ni", "Ni", "As", "As", "As", "As", "Ni", "Ni", "Ni", "Ni", "As", "As", "As", "As", "Ni", "Ni", "Ni", "Ni"], "cartesian_positions_angstrom": [[-6.474, -2.612, -17.313], [0.999, -10.396, -17.281], [-3.968, -5.133, -17.211], [-1.487, -7.738, -17.223], [-1.5, -10.131, -17.068], [-6.35, -4.951, -17.081], [-0.898, -2.342, -17.086], [-3.896, -7.596, -17.053], [-3.911, -10.002, -17.108], [-3.298, -2.088, -16.824], [-6.282, -7.289, -16.804], [-0.743, -4.69, -16.742], [-7.314, -1.02, -15.767], [0.18, -8.779, -15.762], [-2.404, -6.1, -15.633], [-4.88, -3.504, -15.569], [-1.459, -10.122, -14.671], [-3.749, -9.77, -14.867], [-0.823, -2.441, -14.675], [-6.412, -5.027, -14.645], [-4.009, -7.532, -14.622], [-3.073, -1.979, -14.389], [-6.346, -7.324, -14.357], [-6.106, -9.692, -14.313], [-0.676, -4.748, -14.29], [-5.532, -1.61, -14.23], [-0.78, -7.176, -14.177], [-3.154, -4.368, -14.125], [-2.194, -1.327, -12.125], [-6.074, -7.979, -12.01], [-0.116, -4.638, -11.959], [-1.838, -8.043, -11.93], [-6.053, -1.178, -11.855], [-3.948, -4.656, -11.792], [1.845, -10.424, -11.35], [-3.959, -7.01, -11.144], [-2.001, -10.409, -11.132], [-6.066, -3.53, -11.124], [-2.005, -3.469, -10.928], [0.04, -6.867, -10.916], [-0.026, -0.019, -8.761], [-3.989, -6.987, -8.648], [-2.006, -10.411, -8.643], [-6.024, -3.504, -8.637], [-1.996, -3.464, -8.508], [0.031, -6.946, -8.5], [-4.046, -9.298, -7.822], [0.018, -9.295, -7.795], [0.024, -2.295, -7.793], [-4.035, -2.306, -7.797], [-5.972, -5.797, -7.774], [-2.012, -5.804, -7.772], [0.0, -2.317, -5.325], [0.0, -9.268, -5.325], [-4.013, -2.317, -5.325], [-4.013, -9.268, -5.325], [-6.02, -5.793, -5.325], [-2.007, -5.793, -5.325], [-6.02, -1.158, -4.506], [-6.02, -8.11, -4.506], [-2.007, -1.158, -4.506], [-2.007, -8.11, -4.506], [-4.013, -4.634, -4.506], [0.0, -4.634, -4.506], [-6.02, -1.158, -2.048], [-6.02, -8.11, -2.048], [-2.007, -1.158, -2.048], [-2.007, -8.11, -2.048], [-4.013, -4.634, -2.048], [0.0, -4.634, -2.048], [-4.013, 0.0, -1.229], [-4.013, -6.951, -1.229], [0.0, 0.0, -1.229], [0.0, -6.951, -1.229], [-2.007, -3.476, -1.229], [-6.02, -3.476, -1.229], [-4.013, 0.0, 1.229], [-4.013, -6.951, 1.229], [0.0, 0.0, 1.229], [0.0, -6.951, 1.229], [-2.007, -3.476, 1.229], [-6.02, -3.476, 1.229], [0.0, -9.268, 2.048], [-2.007, -5.793, 2.048], [-4.013, -9.268, 2.048], [-6.02, -5.793, 2.048], [0.0, -2.317, 2.048], [-4.013, -2.317, 2.048], [0.0, -9.268, 4.506], [-2.007, -5.793, 4.506], [-4.013, -9.268, 4.506], [-6.02, -5.793, 4.506], [0.0, -2.317, 4.506], [-4.013, -2.317, 4.506], [-6.02, -8.11, 5.325], [0.0, -4.634, 5.325], [-2.007, -8.11, 5.325], [-4.013, -4.634, 5.325], [-6.02, -1.158, 5.325], [-2.007, -1.158, 5.325], [-6.014, -8.097, 7.772], [-2.054, -8.104, 7.774], [-5.997, -1.168, 7.797], [-2.03, -1.18, 7.793], [-0.017, -4.606, 7.795], [-3.98, -4.603, 7.821], [-0.03, -6.955, 8.498], [-0.01, -0.01, 8.507], [-2.001, -10.397, 8.638], [-6.02, -3.491, 8.644], [-4.036, -6.914, 8.648], [-1.98, -3.456, 8.762], [-0.038, -7.035, 10.914], [-8.026, -0.002, 10.926], [-1.956, -10.369, 11.125], [-6.025, -3.491, 11.134], [-4.067, -6.889, 11.143], [-1.843, -3.476, 11.354], [-4.075, -9.244, 11.791], [-3.978, -2.294, 11.855], [-6.188, -5.857, 11.929], [0.119, -9.262, 11.966], [-1.951, -5.924, 12.009], [0.189, -2.144, 12.125], [-4.874, -9.528, 14.123], [0.779, -6.72, 14.177], [-4.501, -1.857, 14.229], [0.675, -9.149, 14.304], [-1.922, -4.202, 14.312], [-1.684, -6.572, 14.356], [-6.961, -1.493, 14.39], [-4.021, -6.364, 14.619], [-1.616, -8.87, 14.646], [-1.186, -1.03, 14.674], [-6.568, -3.775, 14.673], [-4.278, -4.125, 14.865], [-3.151, -10.389, 15.569], [-5.623, -7.795, 15.633], [-0.182, -5.119, 15.76], [-2.721, -2.45, 15.768], [0.74, -9.206, 16.749], [-1.75, -6.608, 16.803], [-6.743, -1.381, 16.822], [-4.123, -3.894, 17.107], [-1.115, -1.131, 17.088], [-4.136, -6.3, 17.05], [-1.683, -8.946, 17.084], [-6.534, -3.766, 17.069], [-6.546, -6.16, 17.222], [-4.064, -8.763, 17.211], [-1.006, -3.504, 17.28], [-3.564, -0.858, 17.314], [-5.143, -2.281, 18.512], [-2.548, -4.997, 18.495], [-5.573, -10.16, 18.413], [-0.05, -7.572, 18.372], [-1.146, -1.108, 19.543], [-6.692, -3.793, 19.488], [-1.627, -8.94, 19.558], [-4.19, -6.425, 19.468], [-3.51, -0.895, 19.754], [-1.037, -3.524, 19.753], [-4.047, -8.739, 19.753], [-6.591, -6.153, 19.756], [-3.408, -3.256, 20.02], [-0.926, -5.94, 19.968], [-5.913, -0.624, 20.038], [1.562, -8.534, 19.954], [-7.551, -2.054, 21.014], [-4.955, -4.768, 20.996], [-0.014, -9.904, 21.136], [-2.525, -7.309, 21.09]]}}, {"contact_face": "(10-11)", "contact_strains_percent": [1.9, -3.5], "area_angstrom2": 83.7, "formula": "As40Ge96Ni40", "electron_barrier_eV": 0.53, "hole_barrier_eV": 0.13, "interface_energy_J_per_m2": 0.68, "k_mesh": [4, 2, 1], "largest_force_eV_per_angstrom": 0.091, "relaxation_settled": true, "thickest_mixed_layer_angstrom": 0.0, "contact_atoms": 80, "contact_atoms_over_3.6_angstrom_from_the_semiconductors": 56, "structure_from_the_learned_potential": {"lattice_angstrom": [[0.0, 6.951, 0.0], [-12.04, 0.0, 0.0], [-0.836, -3.237, 40.018]], "species": ["Ni", "Ni", "Ni", "Ni", "As", "As", "As", "Ni", "Ni", "Ni", "As", "As", "Ni", "As", "As", "As", "Ni", "Ni", "Ge", "Ge", "Ge", "Ge", "Ge", "Ge", "Ge", "Ge", "Ge", "Ge", "Ge", "Ge", "Ge", "Ge", "Ge", "Ge", "Ge", "Ge", "Ge", "Ge", "Ge", "Ge", "Ge", "Ge", "Ge", "Ge", "Ge", "Ge", "Ge", "Ge", "Ge", "Ge", "Ge", "Ge", "Ge", "Ge", "Ge", "Ge", "Ge", "Ge", "Ge", "Ge", "Ge", "Ge", "Ge", "Ge", "Ge", "Ge", "Ge", "Ge", "Ge", "Ge", "Ge", "Ge", "Ge", "Ge", "Ge", "Ge", "Ge", "Ge", "Ge", "Ge", "Ge", "Ge", "Ge", "Ge", "Ge", "Ge", "Ge", "Ge", "Ge", "Ge", "Ge", "Ge", "Ge", "Ge", "Ge", "Ge", "Ge", "Ge", "Ge", "Ge", "Ge", "Ge", "Ge", "Ge", "Ge", "Ge", "Ge", "Ge", "Ge", "Ge", "Ge", "Ge", "Ge", "Ge", "Ni", "Ni", "As", "As", "As", "Ni", "As", "As", "Ni", "Ni", "Ni", "As", "As", "As", "Ni", "Ni", "Ni", "Ni", "As", "As", "As", "As", "Ni", "Ni", "Ni", "Ni", "As", "As", "As", "As", "Ni", "Ni", "Ni", "Ni", "As", "As", "As", "As", "Ni", "Ni", "Ni", "Ni", "As", "As", "As", "As", "Ni", "Ni", "Ni", "Ni", "As", "As", "As", "As", "Ni", "Ni", "Ni", "Ni", "As", "As", "As", "As"], "cartesian_positions_angstrom": [[-2.025, 5.851, -16.1], [-2.004, 2.624, -15.914], [-8.126, 0.747, -15.879], [-8.095, 4.212, -15.82], [-10.334, 4.168, -14.981], [-4.176, 5.832, -14.94], [-10.247, 0.892, -14.884], [-5.628, 0.782, -14.941], [-11.752, 6.062, -14.979], [-5.67, 4.017, -14.844], [-3.987, 2.437, -14.548], [-1.417, 0.739, -14.51], [-11.876, 2.504, -14.432], [-7.352, 2.409, -14.376], [-1.29, 4.408, -14.355], [-6.962, 5.895, -14.165], [-9.262, 5.958, -14.163], [-3.432, 0.413, -13.391], [-1.999, 5.756, -12.111], [-12.01, 2.329, -12.064], [-10.008, 5.814, -11.993], [-8.008, 2.302, -11.938], [-3.946, 2.338, -11.911], [-6.191, 5.774, -11.775], [-0.007, 6.955, -11.186], [-10.03, 3.494, -11.149], [-4.096, 6.888, -11.118], [-6.021, 3.428, -11.081], [-1.945, 3.477, -11.075], [-8.126, 0.036, -10.957], [-12.036, 6.941, -8.697], [-10.02, 3.472, -8.664], [-3.993, 6.946, -8.635], [-6.005, 3.472, -8.612], [-1.98, 3.478, -8.62], [-8.04, 0.026, -8.529], [-1.979, 1.154, -7.803], [-12.016, 4.642, -7.8], [-3.993, 4.627, -7.789], [-8.024, 4.63, -7.787], [-10.063, 1.172, -7.782], [-6.003, 1.161, -7.776], [-6.02, 1.158, -5.325], [-8.027, 4.634, -5.325], [-2.007, 1.158, -5.325], [-4.013, 4.634, -5.325], [-10.033, 1.158, -5.325], [0.0, 4.634, -5.325], [-4.013, 2.317, -4.506], [-6.02, 5.793, -4.506], [0.0, 2.317, -4.506], [-2.007, 5.793, -4.506], [-8.027, 2.317, -4.506], [-10.033, 5.793, -4.506], [-4.013, 2.317, -2.048], [-6.02, 5.793, -2.048], [0.0, 2.317, -2.048], [-2.007, 5.793, -2.048], [-8.027, 2.317, -2.048], [-10.033, 5.793, -2.048], [-2.007, 3.476, -1.229], [-4.013, 6.951, -1.229], [-10.033, 3.476, -1.229], [0.0, 6.951, -1.229], [-6.02, 3.476, -1.229], [-8.027, 6.951, -1.229], [-2.007, 3.476, 1.229], [-4.013, 6.951, 1.229], [-10.033, 3.476, 1.229], [0.0, 6.951, 1.229], [-6.02, 3.476, 1.229], [-8.027, 6.951, 1.229], [0.0, 4.634, 2.048], [-2.007, 1.158, 2.048], [-8.027, 4.634, 2.048], [-10.033, 1.158, 2.048], [-4.013, 4.634, 2.048], [-6.02, 1.158, 2.048], [0.0, 4.634, 4.506], [-2.007, 1.158, 4.506], [-8.027, 4.634, 4.506], [-10.033, 1.158, 4.506], [-4.013, 4.634, 4.506], [-6.02, 1.158, 4.506], [-10.033, 5.793, 5.325], [0.0, 2.317, 5.325], [-6.02, 5.793, 5.325], [-8.027, 2.317, 5.325], [-2.007, 5.793, 5.325], [-4.013, 2.317, 5.325], [-6.036, 5.789, 7.776], [-1.974, 5.781, 7.781], [-4.014, 2.322, 7.787], [-8.046, 2.325, 7.788], [-0.023, 2.312, 7.799], [-10.06, 5.798, 7.803], [-3.999, 6.924, 8.529], [-10.057, 3.475, 8.621], [-6.034, 3.479, 8.614], [-8.044, 0.006, 8.634], [-2.019, 3.48, 8.664], [-12.042, 0.012, 8.696], [-3.912, 6.918, 10.954], [-10.094, 3.474, 11.076], [-6.018, 3.526, 11.081], [-7.941, 0.066, 11.116], [-2.009, 3.46, 11.146], [-12.033, 6.95, 11.184], [-5.846, 1.179, 11.772], [-8.096, 4.617, 11.912], [-4.03, 4.653, 11.933], [-2.031, 1.14, 11.99], [-0.03, 4.624, 12.061], [-10.041, 1.195, 12.11], [-8.609, 6.547, 13.385], [-2.775, 1.005, 14.162], [-5.075, 1.067, 14.16], [-10.749, 2.561, 14.356], [-4.69, 4.553, 14.372], [-0.165, 4.46, 14.427], [-10.626, 6.226, 14.506], [-8.055, 4.523, 14.551], [-6.37, 2.944, 14.844], [-0.29, 0.905, 14.977], [-6.417, 6.182, 14.944], [-1.789, 6.071, 14.888], [-7.867, 1.128, 14.938], [-1.706, 2.796, 14.983], [-3.945, 2.753, 15.813], [-3.919, 6.216, 15.873], [-10.04, 4.343, 15.91], [-10.021, 1.114, 16.099], [-6.06, 2.749, 17.14], [-5.967, 6.218, 17.214], [-0.105, 4.441, 17.046], [-0.074, 1.006, 17.265], [-7.705, 4.56, 17.206], [-7.727, 0.889, 17.285], [-1.717, 6.214, 17.295], [-1.763, 2.727, 17.375], [-9.306, 2.776, 17.618], [-9.51, 6.155, 17.475], [-3.448, 4.461, 17.51], [-3.463, 1.014, 17.489], [-11.64, 6.145, 18.735], [-11.602, 2.779, 18.735], [-5.637, 1.051, 18.76], [-5.596, 4.437, 18.732], [-7.786, 4.474, 19.695], [-7.856, 0.976, 19.696], [-1.816, 6.212, 19.702], [-1.787, 2.746, 19.763], [-9.44, 6.183, 19.962], [-9.433, 2.745, 20.03], [-3.442, 0.983, 19.985], [-3.435, 4.497, 20.045], [-11.06, 4.468, 20.315], [-11.086, 0.982, 20.258], [-5.09, 6.204, 20.318], [-5.016, 2.751, 20.324], [-1.281, 0.946, 21.289], [-1.242, 4.54, 21.286], [-7.24, 2.677, 21.256], [-7.287, 6.24, 21.286], [-9.433, 6.217, 22.504], [-9.409, 2.713, 22.528], [-3.567, 0.951, 22.4], [-3.366, 4.525, 22.544], [-11.117, 1.007, 22.641], [-11.16, 4.463, 22.719], [-5.151, 2.841, 22.73], [-5.171, 6.125, 22.798], [-0.725, 6.238, 22.981], [-0.764, 2.724, 22.753], [-6.815, 0.978, 22.879], [-6.907, 4.461, 22.805]]}, "structure_relaxed_in_r2scan": {"lattice_angstrom": [[0.0, 6.951, 0.0], [-12.04, 0.0, 0.0], [-0.898, -3.204, 40.0]], "species": ["Ni", "Ni", "Ni", "Ni", "As", "As", "As", "Ni", "Ni", "Ni", "As", "As", "Ni", "As", "As", "As", "Ni", "Ni", "Ge", "Ge", "Ge", "Ge", "Ge", "Ge", "Ge", "Ge", "Ge", "Ge", "Ge", "Ge", "Ge", "Ge", "Ge", "Ge", "Ge", "Ge", "Ge", "Ge", "Ge", "Ge", "Ge", "Ge", "Ge", "Ge", "Ge", "Ge", "Ge", "Ge", "Ge", "Ge", "Ge", "Ge", "Ge", "Ge", "Ge", "Ge", "Ge", "Ge", "Ge", "Ge", "Ge", "Ge", "Ge", "Ge", "Ge", "Ge", "Ge", "Ge", "Ge", "Ge", "Ge", "Ge", "Ge", "Ge", "Ge", "Ge", "Ge", "Ge", "Ge", "Ge", "Ge", "Ge", "Ge", "Ge", "Ge", "Ge", "Ge", "Ge", "Ge", "Ge", "Ge", "Ge", "Ge", "Ge", "Ge", "Ge", "Ge", "Ge", "Ge", "Ge", "Ge", "Ge", "Ge", "Ge", "Ge", "Ge", "Ge", "Ge", "Ge", "Ge", "Ge", "Ge", "Ge", "Ge", "Ni", "Ni", "As", "As", "As", "Ni", "As", "As", "Ni", "Ni", "Ni", "As", "As", "As", "Ni", "Ni", "Ni", "Ni", "As", "As", "As", "As", "Ni", "Ni", "Ni", "Ni", "As", "As", "As", "As", "Ni", "Ni", "Ni", "Ni", "As", "As", "As", "As", "Ni", "Ni", "Ni", "Ni", "As", "As", "As", "As", "Ni", "Ni", "Ni", "Ni", "As", "As", "As", "As", "Ni", "Ni", "Ni", "Ni", "As", "As", "As", "As"], "cartesian_positions_angstrom": [[-2.025, 5.925, -16.09], [-2.004, 2.489, -15.967], [-8.113, 0.692, -15.845], [-8.099, 4.208, -15.822], [-10.321, 4.155, -14.924], [-4.158, 5.832, -14.888], [-10.293, 0.86, -14.862], [-5.655, 0.77, -14.897], [-11.764, 5.99, -14.968], [-5.685, 4.041, -14.867], [-4.001, 2.448, -14.557], [-1.395, 0.716, -14.449], [-11.889, 2.536, -14.433], [-7.361, 2.398, -14.368], [-1.397, 4.376, -14.364], [-6.979, 5.892, -14.124], [-9.266, 5.959, -14.121], [-3.454, 0.464, -13.367], [-2.003, 5.777, -12.049], [-12.032, 2.345, -12.049], [-10.018, 5.822, -11.939], [-8.014, 2.299, -11.935], [-3.957, 2.33, -11.864], [-6.187, 5.772, -11.748], [-0.018, 6.966, -11.159], [-10.042, 3.489, -11.138], [-4.108, 6.886, -11.091], [-6.03, 3.419, -11.074], [-1.958, 3.485, -11.063], [-8.123, 0.035, -10.942], [-12.027, 6.955, -8.67], [-10.02, 3.477, -8.651], [-3.991, 6.95, -8.603], [-6.0, 3.473, -8.604], [-1.981, 3.48, -8.604], [-8.033, 0.034, -8.518], [-1.977, 1.156, -7.8], [-12.015, 4.643, -7.801], [-3.993, 4.623, -7.791], [-8.021, 4.63, -7.793], [-10.055, 1.175, -7.776], [-6.001, 1.162, -7.776], [-6.02, 1.158, -5.325], [-8.027, 4.634, -5.325], [-2.007, 1.158, -5.325], [-4.013, 4.634, -5.325], [-10.033, 1.158, -5.325], [0.0, 4.634, -5.325], [-4.013, 2.317, -4.506], [-6.02, 5.793, -4.506], [0.0, 2.317, -4.506], [-2.007, 5.793, -4.506], [-8.027, 2.317, -4.506], [-10.033, 5.793, -4.506], [-4.013, 2.317, -2.048], [-6.02, 5.793, -2.048], [0.0, 2.317, -2.048], [-2.007, 5.793, -2.048], [-8.027, 2.317, -2.048], [-10.033, 5.793, -2.048], [-2.007, 3.476, -1.229], [-4.013, 6.951, -1.229], [-10.033, 3.476, -1.229], [0.0, 6.951, -1.229], [-6.02, 3.476, -1.229], [-8.027, 6.951, -1.229], [-2.007, 3.476, 1.229], [-4.013, 6.951, 1.229], [-10.033, 3.476, 1.229], [0.0, 6.951, 1.229], [-6.02, 3.476, 1.229], [-8.027, 6.951, 1.229], [0.0, 4.634, 2.048], [-2.007, 1.158, 2.048], [-8.027, 4.634, 2.048], [-10.033, 1.158, 2.048], [-4.013, 4.634, 2.048], [-6.02, 1.158, 2.048], [0.0, 4.634, 4.506], [-2.007, 1.158, 4.506], [-8.027, 4.634, 4.506], [-10.033, 1.158, 4.506], [-4.013, 4.634, 4.506], [-6.02, 1.158, 4.506], [-10.033, 5.793, 5.325], [0.0, 2.317, 5.325], [-6.02, 5.793, 5.325], [-8.027, 2.317, 5.325], [-2.007, 5.793, 5.325], [-4.013, 2.317, 5.325], [-6.036, 5.789, 7.776], [-1.981, 5.776, 7.776], [-4.015, 2.322, 7.793], [-8.044, 2.327, 7.791], [-0.022, 2.308, 7.801], [-10.061, 5.794, 7.801], [-4.003, 6.918, 8.516], [-10.056, 3.47, 8.606], [-6.037, 3.478, 8.605], [-8.046, 0.0, 8.603], [-2.017, 3.474, 8.653], [-12.049, -0.004, 8.672], [-3.912, 6.915, 10.939], [-10.077, 3.463, 11.065], [-6.005, 3.53, 11.075], [-7.928, 0.062, 11.09], [-1.994, 3.459, 11.141], [-12.017, 6.934, 11.16], [-5.848, 1.176, 11.748], [-8.078, 4.618, 11.866], [-4.021, 4.652, 11.934], [-2.018, 1.125, 11.938], [-0.003, 4.604, 12.051], [-10.031, 1.171, 12.053], [-8.572, 6.486, 13.37], [-2.757, 0.992, 14.125], [-5.045, 1.059, 14.123], [-10.632, 2.571, 14.37], [-4.666, 4.553, 14.368], [-0.131, 4.416, 14.434], [-10.626, 6.232, 14.46], [-8.023, 4.503, 14.56], [-6.338, 2.909, 14.875], [-0.258, 0.956, 14.99], [-6.37, 6.182, 14.906], [-1.729, 6.089, 14.864], [-7.865, 1.118, 14.891], [-1.695, 2.793, 14.929], [-3.917, 2.745, 15.816], [-3.903, 6.251, 15.85], [-10.012, 4.455, 15.976], [-9.987, 1.026, 16.097], [-6.006, 2.748, 17.159], [-5.982, 6.224, 17.169], [-0.124, 4.453, 17.037], [-0.03, 1.014, 17.271], [-7.672, 4.529, 17.167], [-7.7, 0.963, 17.269], [-1.729, 6.227, 17.266], [-1.761, 2.719, 17.337], [-9.4, 2.774, 17.568], [-9.42, 6.185, 17.53], [-3.436, 4.477, 17.522], [-3.436, 1.017, 17.535], [-11.655, 6.142, 18.73], [-11.648, 2.807, 18.763], [-5.596, 1.013, 18.717], [-5.61, 4.473, 18.73], [-7.817, 4.48, 19.677], [-7.801, 0.994, 19.704], [-1.834, 6.204, 19.682], [-1.805, 2.751, 19.755], [-9.451, 6.226, 19.966], [-9.437, 2.74, 19.971], [-3.458, 0.996, 20.042], [-3.445, 4.466, 20.046], [-11.062, 4.487, 20.329], [-11.092, 0.987, 20.255], [-5.081, 6.211, 20.328], [-5.089, 2.744, 20.306], [-1.248, 0.936, 21.249], [-1.243, 4.544, 21.282], [-7.297, 2.731, 21.286], [-7.284, 6.214, 21.276], [-9.46, 6.214, 22.485], [-9.467, 2.726, 22.469], [-3.495, 0.968, 22.443], [-3.483, 4.508, 22.477], [-11.139, 1.016, 22.67], [-11.17, 4.47, 22.74], [-5.201, 2.776, 22.736], [-5.23, 6.166, 22.835], [-0.743, 6.238, 22.973], [-0.825, 2.725, 22.748], [-6.895, 0.994, 22.846], [-6.918, 4.468, 22.839]]}}], "notes_on_the_results": {"notes": ["at hole barriers under 0.02 eV the Fermi level is inside r²SCAN's own valence band, whose holes may hold the barrier up", "the search could add or remove atoms at the chemical potentials given, as if from a reservoir, and the interface energy includes what that gained; had the two crystals been their only source, with pure elements left over, the same cells would give 0.76 J/m², or less if those elements reacted in turn"]}, "run_times": ["structure search with the learned potential PET-MAD, 6 runs (86 to 219 atoms): 720 to 1,262 s each on 16 vCPUs (AMD EPYC).", "r²SCAN relaxation in our DFT code, 4 runs (142 to 176 atoms): 277 to 631 s each on 16 vCPUs (AMD EPYC, Intel Xeon).", "r²SCAN single point in our DFT code (142 atoms): 1,409 s on 16 vCPUs (AMD EPYC).", "r²SCAN single point in our DFT code, 3 runs (172 to 176 atoms): 246 to 550 s each on 60 vCPUs (Intel Xeon)."]}